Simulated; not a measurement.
{"formula": "CrO(OH)", "space_group": "R3m", "property": "band gap and magnetic moments under pressure", "method": {"name": "r²SCAN+U+rVV10 (U = 1 eV on Cr), from cells of slightly less and more volume with the shape and atoms relaxed, at 0 K", "program": "dft", "known_error": "In our tests of r²SCAN on nine mostly stiff crystals without moments, the gap's dE/d ln V was on average 1.0 eV from the measured one and its dE/dP 7 meV per GPa, though a soft crystal's error per GPa can be many times that, and those tests say nothing of a magnet's slopes."}, "notes": ["The remaining notes are on the crystal's structure and ground state.", "A real form can lie above another if it is made at high pressure or temperature. DFT can also misrank two forms, as r²SCAN puts rutile above anatase, and hcp Co above bcc.", "In our tests on oxides, the gap in r²SCAN with a U missed measured ones by 0.5 eV on average, and was about as often too wide as too narrow.", "r²SCAN+U+rVV10 can choose the wrong magnetic order, or give one to a crystal that really has none."], "caution": "Some of these results are doubtful; see the notes after them.", "values": {"gap_slope_with_pressure_meV_per_GPa": 5.0, "gap_slope_with_log_volume_eV": -0.64, "least_direct_gap_slope_with_log_volume_eV": -0.64, "log_moment_slope_with_log_volume": 0.13, "hydrostatic_bulk_modulus_GPa": 129}, "measured": ["Measured on CrHO2 (Pmn21): bulk modulus 191 GPa (300 K, synchrotron X-ray diffraction to 6.2 GPa)."], "structure": {"cell": {"a": 2.978, "c": 13.428}, "sites": [["Cr", "3a", 0, 0, 0], ["O", "3a", 0, 0, 0.4051], ["O", "3a", 0, 0, 0.5892], ["H", "3a", 0, 0, 0.5107]], "relaxed_in": "r²SCAN+U+rVV10 (U = 1 eV on Cr)", "starting_structure": "a measured one, of the deuterated compound, from the Crystallography Open Database"}, "ground_state": {"method": "r²SCAN+U+rVV10", "program": "dft", "energy_above_hull_meV_per_atom": 20, "band_gap_eV": 3.1, "magnetic_order": "antiferromagnetic"}, "notes_on_the_results": {"notes": ["With 2% less and more volume (steps of 0.02 in ln V), and the shape and atoms relaxed, in the same magnetic order, the pressure changes by +2.69 and −2.46 GPa, which is a bulk modulus of 129 GPa. Each 1% of volume changes a by 0.29% and c by 0.42%.", "The r²SCAN+U+rVV10 gap changes by +12 meV when squeezed and by −13 meV when stretched, so dE/d ln V is −0.64 eV and dE/dP is 5.0 meV per GPa.", "The gap stays direct, so the least direct gap has nearly the same slope.", "The integral of the spin density's size, which is 0.76 μB per atom, changes by −0.27% when squeezed and by +0.26% when stretched, so d ln m/d ln V is 0.13.", "A slope of under 1 eV in the volume is within the method's error, so even its sign is unsure.", "The remaining notes are on the crystal's structure and ground state.", "The crystal lies 20 meV per atom above another structure of this formula, a measured one (COD 1008756) in space group Pmn2_1.", "In its magnetic order, a distortion strains the crystal by up to 0.6%, which is averaged out in the structure that is given."]}, "run_times": {"this_property": ["r²SCAN+U+rVV10 relaxation in a fixed cell, 7 runs (8 atoms, 648 k-points, spin-polarised): from 9 s to 19 s (both of those: 5 steps) on 16 vCPUs (AMD EPYC), summing to 1.7 min.", "r²SCAN+U+rVV10 single point with band energies, 3 runs (8 atoms, 648 k-points, spin-polarised): from 7 s (bands at 86 k-points) to 11 s (bands at 105 k-points) on 16 vCPUs (AMD EPYC), summing to 28 s.", "Together these used 34 vCPU-minutes."]}}